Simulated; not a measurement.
{"formula": "NiCoCr4S8", "space_group": "F-43m", "property": "surface energy and band edges", "of": {"face": "(1 0 0)", "terminations": ["Cr2S4, with Co at 1.21 Å, Cr2S4 at 2.45 Å and Ni at 3.76 Å beneath it as cut", "Ni, with Cr2S4 at 1.30 Å beneath it as cut"]}, "method": {"name": "r²SCAN on a slab, with HSE06 for the band edges that are marked so", "program": "dft", "known_error": "Magnets with a gap are untested, and on ten faces of other crystals ionisation energies were on average 0.8 eV too low in r²SCAN and 0.4 eV off in HSE06, and up to 1.7 and 1.1 too low."}, "notes": ["The slab was started in the crystal's magnetic order, and no other was tried at the face.", "The band edges given are the crystal's own.", "The surface stress is rough: in our test on one face of a metal, it went from 0.8 to 1.9 N/m with the mesh and the thickness.", "The moments are sizes, for each element's outermost atoms, however deep those lie. Each is within a sphere whose radius is about 0.4 of its atom's shortest bond, so a change in that bond at the face changes the value by that alone.", "The cut breaks 8.1 Cr–S (2.38 to 2.40 Å) and 4.0 Ni–S (2.26 Å) bonds per nm², for the two new faces together.", "The slab's two sides differ, so its energy and stress are their means, and any pair of numbers is in the order of the terminations.", "The slab's atoms weren't shaken in DFT, so any distortion that orders the orbitals at the face may have been missed. In our tests with a U on six faces whose ions have a choice of orbitals, shaking lowered two surface energies, by 12 and 23%.", "The slab is bare and stoichiometric. A learned potential (PET-OMat) chose its cut and starting positions, from which r²SCAN relaxed it, with its middle held. A reconstruction may have been missed.", "The remaining notes are on the crystal's structure and ground state.", "r²SCAN's large moments can open a gap in a chalcogenide or pnictide of Fe, Co or Ni that is really a metal, as FeSe is, though a real gap may also be over twice as wide.", "r²SCAN can choose the wrong magnetic order, or give one to a crystal that really has none."], "caution": "Some of these results are doubtful; see the notes after them.", "structure": {"cell": {"a": 9.884}, "sites": [["Ni", "4a", 0, 0, 0], ["Co", "4c", 0.25, 0.25, 0.25], ["Cr", "16e", 0.6251, 0.6251, 0.6251], ["S", "16e", 0.3828, 0.3828, 0.3828], ["S", "16e", 0.8676, 0.8676, 0.8676]], "relaxed_in": "r²SCAN", "starting_structure": "a calculated one from the Materials Project", "slab": {"atoms": 84, "thickness_A": 29.3, "surface_cell": {"a": 6.96, "b": 7.1, "gamma": 90.0}}}, "values": {"mean_surface_energy_J_per_m2": 0.8, "ionisation_energy_eV": [6.02, 5.47], "electron_affinity_eV": [5.73, 5.18], "ionisation_energy_hse06_eV": [6.78, 6.15], "electron_affinity_hse06_eV": [5.37, 4.75], "work_function_eV": [5.86, 5.32], "mean_tensile_surface_stress_averaged_over_directions_N_per_m": 0.3, "outer_atoms_move_out_from_slab_middle_A": [{"S": -0.01, "Cr": -0.26}, {"Ni": -2.1}], "moment_within_spheres_of_topmost_atoms_μB": [{"Cr": 2.54, "Co": 2.37, "Ni": 1.27}, {"Cr": 2.63, "Co": 2.27, "Ni": 0.86}], "their_moment_within_spheres_in_the_crystal_μB": [{"Cr": 2.67, "Co": 2.28, "Ni": 1.33}, {"Cr": 2.67, "Co": 2.28, "Ni": 1.33}]}, "ground_state": {"method": "r²SCAN", "program": "dft", "energy_above_hull_meV_per_atom": 2, "magnetic_order": "ferrimagnetic"}, "notes_on_the_results": {"notes": ["Relaxing forms new Ni–S bonds of 2.33 Å in place of severed ones.", "It moves Ni atoms by up to 2.1 Å, so the values are of a face that has rearranged, and may no longer end as it was cut.", "The slab has no gap. That may be because its faces have states of their own or charge passes between them, but also because its d or f electrons have filled other orbitals than in the crystal, so all its values are doubtful.", "HSE06 was run on a mesh that is coarse for a slab with no gap, so its band edges are less sure.", "Another cut of this face gives 0.78 J/m², as the mean of its two sides.", "The remaining notes are on the crystal's structure and ground state.", "A distortion to a lower symmetry strains the crystal by up to 1.6% and shifts atoms by up to 0.08 Å, which is averaged out in the structure that is given."]}, "run_times": {"this_property": ["The learned potential PET-OMat, first guess at the structure, which DFT may not use (28 atoms): 11 s on 4 vCPUs (Intel Xeon).", "The learned potential PET-OMat, screening and relaxations of candidate slabs, 5 runs: from 8 s (at most 96 atoms) to 4.0 min (at most 96 atoms, 5 faces) on 16 vCPUs, summing to 13 min.", "r²SCAN single point, 28 runs (spin-polarised): from 48 s (28 atoms, 75 k-points) to 33 min (112 atoms, 24 k-points, cell with vacuum) on 16 vCPUs, summing to 3.8 h.", "r²SCAN single point, 2 runs (168 atoms, 24 k-points, spin-polarised, cell with vacuum): 24 to 25 min each on 32 vCPUs (Intel Xeon).", "r²SCAN relaxation in a fixed cell, 15 runs (spin-polarised, cell with vacuum): from 2.5 min (56 atoms, 16 k-points, 5 steps) to 23 min (112 atoms, 6 k-points, 15 steps) on 16 vCPUs (Intel Xeon), summing to 2.7 h.", "r²SCAN relaxation in a fixed cell, 3 runs (168 atoms, spin-polarised, cell with vacuum): from 11 min (6 k-points, 7 steps) to 27 min (12 k-points, 7 steps) on 32 vCPUs (Intel Xeon), summing to 59 min.", "HSE06 single point with band energies (14 atoms, 3×3×3 k-mesh, bands at 6 k-points, spin-polarised): 77 s on 16 vCPUs (Intel Xeon).", "r²SCAN single point with band energies, 2 runs (14 atoms, bands at 1 k-point, spin-polarised): 25 s (3×3×3 k-mesh) and 43 s (75 k-points) on 4 vCPUs (Intel Xeon).", "r²SCAN single point with band energies (84 atoms, 48 k-points, bands at 14 k-points, spin-polarised, cell with vacuum): 21 min on 16 vCPUs (Intel Xeon).", "r²SCAN single point with band energies (168 atoms, 24 k-points, bands at 12 k-points, spin-polarised, cell with vacuum): 32 min on 32 vCPUs (Intel Xeon).", "HSE06 single point, 4 runs (56 atoms, 9 k-points, spin-polarised, cell with vacuum): 11 to 30 min each on 16 vCPUs, summing to 74 min.", "HSE06 single point, 2 runs (112 atoms, 6 k-points, spin-polarised, cell with vacuum): 38 to 78 min each on 32 vCPUs (Intel Xeon).", "Together these used 270 vCPU-hours.", "These runs were for 6 cuts of its faces together."]}}